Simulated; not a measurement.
{"formula": "Na2ZnSi2S6", "space_group": "Cc", "property": "refractive index and optical absorption", "method": {"name": "r²SCAN by independent particles, moved to HSE06's gap, without excitons, local fields, phonons or spin–orbit coupling", "program": "dft", "known_error": "In our tests on 54 crystals with direct gaps over 1.2 eV, it missed the refractive index measured below the gap by 3% on average, while Abbe numbers were about a quarter too high, and absorption near the edge was often only half the measured."}, "notes": ["Coordinates of k are in the reciprocal axes of the conventional cell.", "The remaining notes are on the crystal's structure and ground state.", "The gap in r²SCAN is typically 20 to 30% too narrow, by our tests."], "values": {"refractive_index_at_long_wavelengths": 2.08, "electronic_permittivity": 4.33, "refractive_index_at_589_nm": 2.15, "refractive_index_at_589_nm_by_polarisation": {"at 23° from a": 2.13, "along b": 2.16, "at 34° from c": 2.16}, "birefringence_at_long_wavelengths": 0.026, "birefringence_at_589_nm": 0.032, "abbe_number": 23, "onset_of_direct_absorption_at_1_per_μm_eV": 4.54, "onset_above_band_gap_eV": 0.21, "onset_of_direct_absorption_at_10_per_μm_eV": 4.9, "direct_absorption_at_589_nm_per_μm": 0, "efficiency_of_an_ideal_solar_cell_0.5_μm_thick_by_direct_absorption_percent": 0.0}, "structure": {"cell": {"a": 7.268, "b": 12.15, "c": 11.339, "beta": 100.98}, "sites": [["Na", "4a", 0, 0.0073, 0], ["Na", "4a", 0.1123, 0.3, 0.6345], ["Zn", "4a", 0.1676, 0.2439, 0.2922], ["Si", "4a", 0.0407, 0.3599, 0.0178], ["Si", "4a", 0.3714, 0.0236, 0.7666], ["S", "4a", 0.1158, 0.054, 0.2745], ["S", "4a", 0.1165, 0.4316, 0.8584], ["S", "4a", 0.2905, 0.3304, 0.1389], ["S", "4a", 0.3654, 0.2778, 0.4775], ["S", "4a", 0.3745, 0.1883, 0.8167], ["S", "4a", 0.3967, -0.0005, 0.0802]], "relaxed_in": "r²SCAN", "starting_structure": "a guess, made by putting other elements into another crystal's structure, and relaxing or resizing it with learned potentials"}, "ground_state": {"method": "r²SCAN", "program": "dft", "energy_above_hull_meV_per_atom": 3, "magnetic_order": "none"}, "notes_on_the_results": {"notes": ["Every transition is moved up by 0.67 eV, which makes the least direct gap 4.39 eV, as in HSE06. The band gap in HSE06 is 4.33 eV, and without phonons nothing is absorbed between the two.", "The transition across r²SCAN's least direct gap, at a point near k = (0.15, 0, −0.19), is weak: its Kane energy 2|p|²/m is 0.06 eV, as a mean over polarisations. The first transition at that point whose mean Kane energy is 1 eV or more lies 0.66 eV higher.", "Some polarisation reaches 1 per μm at 4.49 eV, and at 4.64 eV all of them do, a spread of 0.15 eV. The first polarisation lies along b and the last at 34° from a, 90° apart.", "Up to 11 eV, the mean ε₂, smoothed by 0.1 eV, has a peak of 7.8 at 7.5 eV.", "The onsets share the error of HSE06's gap. In our tests on crystals other than halides to which it gave 4 to 6 eV, HSE06 missed 14 measured band gaps by 0.4 eV on average, nearly always too narrow, and 28 edges of absorption by as much, either way."]}, "run_times": {"this_property": ["HSE06 single point with band energies (22 atoms, 12 k-points, bands at 6 k-points): 36 s on 16 vCPUs (AMD EPYC).", "r²SCAN single point with independent-particle optics (22 atoms, 45 k-points, 166 bands, k·p interpolation between the k-points): 3.5 min on 4 vCPUs (Intel Xeon).", "r²SCAN single point with independent-particle optics (22 atoms, 45 k-points, 1 k-point for the optics, 48 empty bands): 1.7 min on 4 vCPUs (Intel Xeon).", "Together these used 30 vCPU-minutes."]}}